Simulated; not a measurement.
{"what": "Modifying a surface, as before an etch: added S, on bare NbN(100)", "coverage": "4 S atoms in the cell, which is 5.2 per nm², or 1/2 for each (1×1) cell of the unreconstructed face", "series": "The coverage changes, through 1, 2, 4, 6, 8 and 12 in the cell.", "method": "Plane-wave PAW DFT in our DFT code, with a smooth cutoff centred on 570 eV, a shifted 4×4 mesh, a dipole correction, and Gaussian smearing of 0.2 eV, extrapolated to zero. Slabs and gases were relaxed in r²SCAN+rVV10. RPBE and rev-vdW-DF2 are single points on the r²SCAN+rVV10 structures and lattice, and of those only rev-vdW-DF2 has dispersion. The cell keeps the untreated lattice, so a modified layer can be strained. Energies have no zero-point, thermal or spin–orbit terms, and none is a barrier. Each slab's energy had a search for lower electronic states, spin-polarised ones included. Each gas is the lowest of a few shapes, in each functional's own lowest spin, which needn't be the measured ground state.", "starting_surface": "Nb₃₂N₃₂, over 77.5 Å². The slab was cut from the bulk crystal, with 4 atomic layers. The lowest 2 are held at the bulk's places.", "search": "Basin hopping with short anneals, on the learned potentials PET-MAD-XS and PET-MAD-S (1.6), which have no spin, tried 6,500 structures, with the added atoms on the surface, in its bonds and beneath it. From the lowest, 400 more were tried on another learned potential. The lowest structures at a neighbouring coverage (after a further search) and with other added elements were also tried here, first on a learned potential. The surface's own atoms could move, but none was added or lost. A structure didn't count if a molecule had come off, if two like added atoms had bonded, if one lay among the held atoms, or if it stood over 6 Å above the starting top. DFT calculated 20 of them and relaxed 7, with PET-MAD-S choosing the optimiser's steps. DFT ranked them without spin, apart from the few that had a search for lower states, and then tried 16 of the others again with spin. The lowest in this cell needn't be the real surface's form, nor one that it can reach.", "known_errors": "This surface's values haven't been checked against measurements. On elemental metals, r²SCAN+rVV10 overbound 14 measured adatoms by a mean 12% of their bonds (0.41 eV), and RPBE erred by 5%. Against nine measured enthalpies of reactions among main-group gases, the bare electronic energies were off by a mean 2% (0.16 eV) in r²SCAN+rVV10, 8% in RPBE, 5% in rev-vdW-DF2 and 2% in HSE06. Against four of tungsten's fluorides, which also lack spin–orbit coupling, r²SCAN+rVV10 overbound by a mean 7% (0.9 eV). Removal energies haven't been checked against measurements, and aren't etch rates. They can jump by several eV between coverages, with how well the hole heals. Of about 1,600 whose remaining atoms another calculation also reached, a fifth were over 10% lower with the rest in its lowest known form. RPBE's removal energies can be far below the others'. In one test each on Si, TiN and HfO₂, relaxing the slabs in RPBE at its own volume raised them by 1, 5 and 19% (up to 0.65 eV), which closed under a fifth of that difference. A second search, twice as hard and from another seed, ended over 0.05 eV a cell above or below the first in 3 of 78 plain overlayers, and in 33 of 76 rebuilt layers. Those 33 differed by a median 3% of the mean reaction energy (0.04 eV), and four by over 10%. On the same structures and one k-point, VASP differed from our DFT code by a mean 0.7% in both 173 reaction energies (0.01 eV) and 100 removal energies (0.03 eV). Lower structures can still have been missed. A rebuilt layer's shift of levels depends on the structure that its search ended in, which all the methods share. In 76 such layers a second search moved it by a mean 22% (0.24 eV) in r²SCAN+rVV10, and by up to 2 eV, with a change of sign. It moved 78 plain overlayers' shifts by a mean 4%, and seven of those by 0.05 to 0.5 eV.", "doubts": ["Some of these results are doubtful; see the notes after them."], "lowest_structure_in_r²SCAN+rVV10": "Back bonds broken in the cell: 5. Added atoms that lie beneath a neighbour: 0. Atoms other than H, N, O, S and halogens that lie over 1.2 Å from the starting places that they best match: 1 Nb (up to 5.5 Å; 1 lifted by over 1.5 Å, and at most 2.3). New bonds among the surface's own atoms: 1 Nb–N.", "reaction_energies_eV (negative is downhill)": [{"reaction": "1/2 S₂(g) → S(surface)", "mean_from_the_starting_surface": {"r²SCAN+rVV10": -2.13, "RPBE": -1.62, "rev-vdW-DF2": -1.92}, "methods_on_its_sign": "they agree", "mean_from_2_to_4_in_the_cell": {"r²SCAN+rVV10": -2.29, "RPBE": -1.76, "rev-vdW-DF2": -2.09}}, {"reaction": "S(g) → S(surface)", "mean_from_the_starting_surface": {"r²SCAN+rVV10": -4.56, "RPBE": -3.96, "rev-vdW-DF2": -4.38}, "methods_on_its_sign": "they agree"}, {"reaction": "H₂S(g) → S(surface) + H₂(g)", "mean_from_the_starting_surface": {"r²SCAN+rVV10": -1.31, "RPBE": -0.85, "rev-vdW-DF2": -1.15}, "methods_on_its_sign": "they agree"}], "taking_off_an_atom": {"about": "The energy to take one atom of the surface into the gas, alone or with ligands from within 5 Å. PET-MAD-S ranked up to 12 unlike atoms that have enough within that reach, mostly with only their own and the nearest others, and DFT relaxed what the easiest of those left behind. That had no further search, so each value is an upper bound on its reaction's energy in this cell. A lone atom was taken from a modified site. Bonds and moves are net changes, since a like atom can drop into the hole. Only these products were tried.", "from_this_surface": [{"leaves_as": "Nb(g)", "its_unpaired_electrons_in_r²SCAN+rVV10": 5, "energy_eV": {"r²SCAN+rVV10": 9.59, "RPBE": 8.61, "rev-vdW-DF2": 10.1}, "methods_on_the_sign": "they agree", "bonds_cut": {"Nb–N": 5, "Nb–S": 1}, "atoms_tried": 5, "largest_move_of_the_rest_Å": 0.37}], "from_the_starting_surface": [{"leaves_as": "Nb(g)", "its_unpaired_electrons_in_r²SCAN+rVV10": 5, "energy_eV": {"r²SCAN+rVV10": 8.64, "RPBE": 7.92, "rev-vdW-DF2": 9.38}, "methods_on_the_sign": "they agree", "bonds_cut": {"Nb–N": 5}, "atoms_tried": 1, "largest_move_of_the_rest_Å": 0.2}]}, "the_modified_layer": {"about": "All in r²SCAN+rVV10, as means over each group. For the surface's own atoms, two numbers are the values before and after the modification. Bonds are judged by distance. A back bond joins two of the starting surface's atoms, other than H and terminal groups, and counts as broken once it's 25% longer or another atom has gone into it. ICOHP (more negative for a stronger covalent bond, and not a bond energy) and the bond order ICOBI come from our DFT code's own, still provisional projection, and compare only between bonds of the same elements. Bader's charges are left out where their basins are in doubt. Löwdin's depend on the projection, and show only trends.", "added_atoms": [{"atoms": "4 S, bonded to 2 Nb", "height_over_those_Å": 1.35, "Bader_charge_e": -0.85, "Löwdin_charge_e": -0.32, "S–Nb": {"length_Å": 2.397, "range_Å": [2.28, 2.53], "ICOHP_eV": -4.59, "ICOBI": 0.96}}], "lowest_and_highest_added_atom_over_the_starting_top_Å": [2.35, 2.47], "mean_distance_to_the_nearest_like_added_atom_Å": {"S": 3.43}, "the_surface's_atoms": [{"atoms": "4 Nb, bonded to 1 S of the added atoms", "rise_Å": 0.38, "Bader_charge_e": [1.81, 2.03], "change_of_Löwdin_charge_e": 0.05, "back_bonds_an_atom": {"before": 5.0, "kept": 5.0}, "kept_back_bonds": {"to": "N", "length_Å": [2.191, 2.242], "ICOHP_eV": [-3.76, -3.39], "ICOBI": [0.57, 0.486]}}, {"atoms": "1 lifted Nb, bonded to 4 S of the added atoms", "rise_Å": 2.34, "Bader_charge_e": [1.81, 1.87], "change_of_Löwdin_charge_e": -0.1, "back_bonds_an_atom": {"before": 5.0, "kept": 0.0, "broken": 5.0, "new": {"N": 1.0}}}], "broken_back_bonds_in_the_cell": 5}, "levels_eV": {"work_function_before_and_after": {"r²SCAN+rVV10": [3.18, 5.23], "RPBE": [3.0, 5.03], "rev-vdW-DF2": [3.56, 5.32]}, "its_change": {"r²SCAN+rVV10": 2.06, "RPBE": 2.03, "rev-vdW-DF2": 1.77}}, "other_structures": {"others_that_r²SCAN+rVV10_relaxed_to_within_0.01_to_0.2_eV_a_cell": 3}, "structure": {"about": "Relaxed in r²SCAN+rVV10, in Cartesian Å, and without its 32 deepest atoms.", "cell": [[8.805, 0.0, 0.0], [0.0, 8.805, 0.0], [0.0, 0.0, 26.0]], "added": ["S 4.61 8.77 11.22", "S 2.21 6.34 11.16", "S 2.21 2.40 11.14", "S 8.54 8.78 11.11"], "others": ["Nb 2.12 8.78 10.79", "Nb 4.58 8.77 8.94", "Nb 2.23 6.42 8.83", "N 2.24 8.79 8.82", "Nb 2.26 2.38 8.80", "Nb 8.73 8.76 8.76", "N 2.25 4.38 8.64", "N 6.65 4.41 8.63", "N 0.05 6.56 8.61", "N 0.02 2.18 8.59", "N 6.61 0.00 8.59", "N 4.42 2.05 8.55", "N 4.39 6.71 8.52", "Nb 6.55 2.35 8.45", "Nb 6.61 6.51 8.44", "Nb 0.06 4.37 8.43", "Nb 2.19 8.74 6.81", "Nb 4.47 6.58 6.50", "Nb 4.52 2.30 6.49", "Nb 6.44 4.23 6.49", "Nb 2.10 4.29 6.49", "N 2.31 2.10 6.45", "Nb 0.15 2.31 6.45", "Nb 8.77 6.72 6.44", "Nb 6.62 8.63 6.43", "N 4.39 8.80 6.43", "N 0.05 0.11 6.43", "N 2.21 6.58 6.42", "N 4.30 4.43 6.40", "N 6.72 2.03 6.39", "N 8.67 4.51 6.37", "N 6.62 6.39 6.37"]}, "notes_on_the_results": {"doubts": ["In r²SCAN+rVV10 the work function of the slab's held back has moved by -0.24 eV (7%), so the slab is thin for this layer."]}, "run_times": ["r²SCAN+rVV10 relaxation of the starting surface in our DFT code, with other functionals' single points (64 atoms): 2,398 s on 16 vCPUs (Intel Xeon).", "r²SCAN+rVV10 relaxations of a gas in our DFT code, with other functionals' single points, 5 runs (1 to 3 atoms): 29 to 966 s each on 8 vCPUs (AMD EPYC).", "relaxations with the treatment undone, on the learned potential PET-MAD-S (1.6): 27 s on 32 vCPUs (AMD EPYC 9755).", "r²SCAN+rVV10 relaxations of the surfaces that products leave behind, in our DFT code, with other functionals' single points, 2 runs (63 to 67 atoms): 1,122 to 1,183 s each on 32 vCPUs (Intel Xeon 6975P-C).", "basin hopping on the learned potentials PET-MAD-XS and PET-MAD-S (1.6), 3 runs (68 atoms): 555 to 849 s each on 16 vCPUs (AMD EPYC, Intel Xeon).", "random changes to structures, with no calculation, 2 runs: 6 s each on 4 vCPUs (AMD EPYC).", "relaxations with a learned potential, and not DFT, 4 runs (68 atoms): 2 to 41 s each on one shared H100.", "r²SCAN+rVV10 relaxations of a coverage's candidates in our DFT code, with other functionals' single points, 2 runs (68 atoms): 2,966 to 5,599 s each on 32 vCPUs (AMD EPYC 9755, Intel Xeon 6975P-C)."]}